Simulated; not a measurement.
{"formula": "MnCrO4", "space_group": "Cmcm", "property": "dielectric response", "method": {"name": "r²SCAN+U (U = 1.7 eV on Mn and 1 eV on Cr) finite displacements for the vibrations and the Born charges, by forces and Berry phases, and HSE06 perturbation theory for the electronic permittivity, at 0 K, in its magnetic order", "program": "dft", "known_error": "In our tests of this method on magnetic insulators in which HSE06 gave a value, most of them with a U, the electronic permittivity was typically 5% from the measured one (12 crystals, whose mean errors reached 10%), and the static one typically 7% (15, many measured at room temperature, whose mean errors reached 21%)."}, "notes": ["Perturbation theory here doesn't take r²SCAN with spin, so the electronic permittivity is HSE06's, on the same structure.", "The indices and the reflectance, at normal incidence, hold well below the gap and above the vibrations, and the polarisability is by Clausius and Mossotti's relation. A single permittivity is a mean over directions, and the single index and the reflectance follow from the mean electronic permittivity. The principal indices are listed lowest first, and the birefringence is their spread.", "Tensors have x along a and y in the plane of a and b, and a Born tensor is that of the atom at its site's listed position, with a row for each direction of the field. An element's sites are numbered in the structure's order.", "The listed frequencies are harmonic, at Γ and transverse, with each degenerate set given once. Stability away from Γ wasn't calculated.", "The remaining notes are on the crystal's structure and ground state.", "A real form can lie above another if it is made at high pressure or temperature. DFT can also misrank two forms, as r²SCAN puts rutile above anatase, and hcp Co above bcc.", "In our tests on oxides, the gap in r²SCAN with a U missed measured ones by 0.5 eV on average, and was about as often too wide as too narrow.", "r²SCAN+U can choose the wrong magnetic order, or give one to a crystal that really has none."], "caution": "Some of these results are doubtful; see the notes after them.", "values": {"static_permittivity": 9.4, "electronic_permittivity": 5.13, "ionic_permittivity": 4.27, "refractive_index": 2.26, "principal_refractive_indices": [2.107, 2.296, 2.382], "birefringence": 0.275, "reflectance_below_the_gap": 0.15, "electronic_polarisability_Å3_per_formula_unit": 10.5, "static_permittivity_tensor": [[12.2, 0, 0], [0, 8.72, 0], [0, 0, 7.27]], "electronic_permittivity_tensor": [[5.68, 0, 0], [0, 5.27, 0], [0, 0, 4.44]], "born_charges_e": [{"site": "Mn", "mean": 2.66, "tensor": [[2.97, 0, 0], [0, 2.68, -0.98], [0, 0.52, 2.33]]}, {"site": "Cr", "mean": 3.42, "tensor": [[3.81, 0, 0], [0, 3.54, 0], [0, 0, 2.92]]}, {"site": "O1", "mean": -1.3, "tensor": [[-0.43, 0, 0], [0, -1.76, -1.01], [0, -1.24, -1.69]]}, {"site": "O2", "mean": -1.75, "tensor": [[-2.96, -1.39, 0], [-1.28, -1.34, 0], [0, 0, -0.94]]}], "infrared_active_frequencies_cm-1": [129, 146, 181, 231, 238, 271, 310, 371, 384, 412, 413, 804, 825, 902, 923], "permittivity_that_each_adds": [0.18, 0.48, 0.28, 1.21, 0.66, 0.08, 0.26, 0.01, 0.0, 0.12, 0.05, 0.48, 0.08, 0.21, 0.18], "other_optical_frequencies_cm-1": [128, 141, 161, 162, 163, 215, 221, 274, 362, 374, 385, 395, 399, 410, 785, 805, 897, 948], "highest_polar_longitudinal_frequency_cm-1": 980}, "structure": {"cell": {"a": 5.571, "b": 8.365, "c": 6.519}, "sites": [["Mn", "4a", 0, 0, 0], ["Cr", "4c", 0, 0.3584, 0.25], ["O", "8f", 0, 0.2456, 0.0475], ["O", "8g", 0.2502, 0.4713, 0.25]], "relaxed_in": "r²SCAN+U (U = 1.7 eV on Mn and 1 eV on Cr)", "starting_structure": "a measured one from the Crystallography Open Database"}, "ground_state": {"method": "r²SCAN+U", "program": "dft", "energy_above_hull_meV_per_atom": 68, "magnetic_order": "ferromagnetic"}, "notes_on_the_results": {"notes": ["Of the 4.27 that the ions add to the mean permittivity, 1.21 comes from the vibration at 231 cm⁻¹ (kinetic energy 49% Mn and 45% O), 0.66 from that at 238 cm⁻¹ (77% Mn and 16% O) and 0.48 from that at 804 cm⁻¹ (63% O and 36% Cr). The lowest vibration that adds 0.1 or more is at 129 cm⁻¹ (55% Mn and 43% O), and adds 0.18. The polar vibrations' mean frequency, weighted by what each adds and taken over inverse squares, is 229 cm⁻¹.", "The lowest optical vibration's kinetic energy is 59% O and 41% Cr, and the highest one's 67% O and 33% Cr.", "Where the gap without exact exchange is narrow or closed, as it is here, HSE06's electronic permittivity can be far off.", "The structure's symmetry forbids piezoelectricity.", "For comparison, the crystal was relaxed again and calculated wholly in PBEsol, with a U of 2.8 eV on Cr and 3.9 eV on Mn. Its volume there is 1.4% larger. That gives a mean electronic permittivity of 5.65 and a static one of 10.4, with the lowest vibration at 118 cm⁻¹. That relaxation, and any run in PBEsol with phonons or Berry phases, count in this record's times, but not in its values.", "The remaining notes are on the crystal's structure and ground state.", "Another structure of this formula, one built by analogy with a form of MnMoO₄, in space group P2/c, lies 22 meV per atom below the crystal.", "The gap depends on the magnetic order: on the k-points of the final runs in r²SCAN+U, an order with opposed spins at +1.7 meV per Mn has a gap about 0.9 eV wider than the given order's."]}, "run_times": {"this_property": ["r²SCAN+U finite-difference Γ-point phonons with their ground state (12 atoms, 240 k-points, spin-polarised): 5.4 min on 16 vCPUs (AMD EPYC).", "r²SCAN+U single point with Berry-phase polarisation, 14 runs (12 atoms, 384 k-points, spin-polarised): 40 s to 2.9 min each on 16 vCPUs, summing to 22 min.", "HSE06 single point (12 atoms, 48 k-points, spin-polarised): 30 s on 16 vCPUs (AMD EPYC).", "HSE06 DFPT permittivity and Born charges with their ground state (12 atoms, 48 k-points, 192-point k-mesh for the field's response in a reduced basis, 960-point k-mesh for the sum of the electric susceptibility, 18-point k-mesh for the exact exchange in that response, spin-polarised): 44 min on 32 vCPUs (AMD EPYC).", "PBEsol+U single point, 3 runs (12 atoms, spin-polarised): from 8 s (60 k-points) to 18 s (384 k-points) on 4 vCPUs (AMD EPYC), summing to 42 s.", "PBEsol+U relaxation (12 atoms, 144 k-points, spin-polarised, 6 steps): 12 s on 16 vCPUs (AMD EPYC).", "PBEsol+U single point with band energies (12 atoms, 240 k-points, bands at 153 k-points, spin-polarised): 17 s on 16 vCPUs (AMD EPYC).", "PBEsol+U single point with band energies (12 atoms, 240 k-points, bands at 4 k-points, spin-polarised): 16 s on 4 vCPUs (AMD EPYC).", "PBEsol+U DFPT Γ-point phonons, permittivity and Born charges with their ground state (12 atoms, 144 k-points, 288-point k-mesh for the field's response in a reduced basis, 800-point k-mesh for the sum of the electric susceptibility, spin-polarised): 5.7 min on 16 vCPUs (AMD EPYC).", "Together these used 32 vCPU-hours."]}}